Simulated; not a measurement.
{"formula": "BaBiO3", "space_group": "Fm-3m", "property": "electric field gradients and quadrupole couplings", "method": {"name": "r²SCAN", "program": "dft", "known_error": "In our tests on 74 crystals, 83 quadrupole couplings of various elements lay typically 10% from the measured ones, and within 25% four times in five, though small ones can be far off."}, "notes": ["The gradients are for atoms at rest. Vzz is the tensor's principal value of largest size. A coupling is the size of eQVzz/h, for the isotope's tabulated quadrupole moment Q (Stone, IAEA, INDC(NDS)-0833, 2021). A site's number counts its element's sites in the structure's order.", "Spin–orbit coupling is left out, which can move the gradients at and beside Bi. In our tests it moved some heavy elements' by next to nothing, and Bi's in Bi₂Se₃ by over half."], "caution": "The crystal's structure or ground state is in some doubt; see the notes after the results.", "structure": {"cell": {"a": 8.742}, "sites": [["Ba", "8c", 0.25, 0.25, 0.25], ["Bi", "4a", 0, 0, 0], ["Bi", "4b", 0.5, 0.5, 0.5], ["O", "24e", 0.2418, 0, 0]], "relaxed_in": "r²SCAN", "starting_structure": "a calculated one from the Materials Project"}, "values": {"sites": {"Ba": {"Vzz_1e21_V_per_m2": 0.0}, "Bi1": {"Vzz_1e21_V_per_m2": 0.0}, "Bi2": {"Vzz_1e21_V_per_m2": 0.0}, "O": {"Vzz_1e21_V_per_m2": 10.2, "asymmetry": 0.0, "Vzz_axis": "along ⟨100⟩ (towards a neighbouring Bi)", "isotope": "17O", "quadrupole_coupling_size_MHz": 6.32, "highest_NQR_line_MHz": 1.9}}}, "ground_state": {"method": "r²SCAN", "program": "dft", "energy_above_hull_meV_per_atom": 21, "magnetic_order": "none"}, "notes_on_the_results": {"notes": ["By Löwdin's projections, O's p orbital along the axis of Vzz holds 1.48 electrons, and the two across it 1.78 each on average. These counts move charge from anions to cations, so they compare only between sites with like neighbours, and to about 0.03 electron. They can explain a change of tens of percent in a gradient, but no smaller one.", "The remaining notes are on the crystal's structure and ground state.", "The crystal lies 21 meV per atom above another structure of this formula, a measured one (COD 2100570) in space group C2/m.", "The ground state's bands, in r²SCAN, touch or overlap only slightly, and that functional can close a real gap."]}, "run_times": {"this_property": ["r²SCAN single point with electric field gradients, 2 runs (10 atoms): 11 s (11×11×11 k-mesh) and 14 s (13×13×13 k-mesh) on 4 vCPUs.", "r²SCAN single point (10 atoms, 8×8×8 k-mesh): 8 s on 4 vCPUs (Intel Xeon).", "Together these used 2.2 vCPU-minutes."]}}